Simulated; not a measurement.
{"material": "amorphous Ca₂Y₂O₅ on 4H-SiC", "family": "amorphous insulators on GaN and silicon carbide", "design": {"channel": "4H-SiC", "host": "Y", "guest": "Ca", "share": 0.5, "nitrogen": 0}, "what": "one periodic stack of amorphous Ca₂Y₂O₅ and 4H-SiC(0001), with two interfaces", "formula": "Ca22Y22C120H24O67Si120", "method": "Quenched from the melt with the learned potential PET-MAD, and partly relaxed in r²SCAN with the channel's inner planes held. The barriers use this stack's line-up, HSE06 edges for the channel, and dielectric-dependent PBE0 edges for the vibrating glass. The channel is two mirrored halves, whose backs are capped with hydrogen and face each other across a gap.", "check_against_measurements": {"summary": "Barriers for holes were compared with 18 photoemission values from three groups, mostly of simple oxides on GaN. A change of insulator within one group's values was 0.63 eV off, against 1.03 eV for predicting no change, but among the metal oxides alone it was hardly better than predicting no change. Barriers for electrons failed the same check (1.6 eV off, no better than no change), and oxynitrides, the interface's own dipole and the other properties are unchecked.", "properties": {"barrier for holes": {"bar": "missed, with an error in a change of 0.63 eV, where 0.5 was allowed and predicting no change gives 1.03", "least_change_taken_as_resolved": "0.65 eV"}}, "failed": {"barrier for electrons": "an error in a change of 1.63 eV, against a bar of 0.50 and 1.60 for predicting no change"}}, "known_limit": "Against 12 measured cases on GaN and SiC, ten of this method's conduction edges were within about 0.8 eV, as often high as low. MgO's was about 3 eV too low, and that of an oxide of Al and Ti 1.5 eV too high. So a change in the barrier for electrons between insulators was no better than predicting none.", "caveats": ["By our own rule, a cell is partly crystallised if its cations' strongest Bragg peak is over half a perfect crystal's. Glassy ones have 0.15 to 0.4 of it, and some lie between.", "The hybrid's gaps of these glasses can miss those of real films by about 2 eV either way. Silica's is 9.9 eV against a measured 8.9 (Afanas'ev and Stesmans, 2000), and MgO's barriers on GaN are 2.3 eV for holes and 0.1 for electrons, against a measured 1.2 and 2.8 (Supardan and colleagues, 2019)."], "quench_ps": 13.8, "partly_crystallised": false, "strongest_bragg_peak_of_the_cations": 0.306, "barriers_ev": {"electrons": -0.207, "holes": 2.398}, "r2scan_gap_at_one_k_point_ev": 1.596, "largest_force_left_ev_angstrom": 0.483, "structure_from_learned_potential": {"lattice_angstrom": [[9.228, 5.328, 0.0], [-9.228, 5.328, 0.0], [0.0, 0.0, 48.205]], "sites_fractional": [["Si", 0.0001, 0.5021, 0.569], ["Si", 0.1669, 0.8345, 0.5712], ["Si", 0.0033, 0.0084, 0.5692], ["Si", 0.1657, 0.3395, 0.5693], ["Si", 0.3418, 0.6721, 0.5691], ["Si", 0.3358, 0.1711, 0.5698], ["Si", 0.5003, 0.5032, 0.5609], ["Si", 0.6734, 0.8416, 0.5685], ["Si", 0.503, 0.002, 0.5703], ["Si", 0.6694, 0.3357, 0.5701], ["Si", 0.8292, 0.6632, 0.5704], ["Si", 0.835, 0.1755, 0.5684], ["C", 0.1705, 0.6699, 0.5568], ["C", 0.3338, 0.0022, 0.557], ["C", 0.1705, 0.1727, 0.556], ["C", 0.3337, 0.503, 0.5547], ["C", 0.5047, 0.8379, 0.5554], ["C", 0.5028, 0.3361, 0.5558], ["C", 0.6683, 0.6706, 0.5553], ["C", 0.8375, 0.0076, 0.5553], ["C", 0.6655, 0.1696, 0.5557], ["C", 0.8331, 0.5014, 0.5557], ["C", 0.9985, 0.8344, 0.5575], ["C", 0.0016, 0.3382, 0.5548], ["Si", 0.1673, 0.6678, 0.5171], ["Si", 0.3328, 0.9997, 0.5173], ["Si", 0.1668, 0.1672, 0.5168], ["Si", 0.3324, 0.5004, 0.5154], ["Si", 0.5007, 0.8348, 0.5166], ["Si", 0.5005, 0.3327, 0.5158], ["Si", 0.6678, 0.668, 0.5156], ["Si", 0.8342, 0.0018, 0.5165], ["Si", 0.6664, 0.1671, 0.5167], ["Si", 0.8335, 0.5, 0.5167], ["Si", 0.0, 0.8333, 0.5174], ["Si", 0.9999, 0.3338, 0.5163], ["C", 0.1667, 0.5, 0.5033], ["C", 0.3333, 0.8333, 0.5033], ["C", 0.1667, 1.0, 0.5033], ["C", 0.3333, 0.3333, 0.5033], ["C", 0.5, 0.6667, 0.5033], ["C", 0.5, 0.1667, 0.5033], ["C", 0.6667, 0.5, 0.5033], ["C", 0.8333, 0.8333, 0.5033], ["C", 0.6667, 1.0, 0.5033], ["C", 0.8333, 0.3333, 0.5033], ["C", 0.0, 0.6667, 0.5033], ["C", 0.0, 0.1667, 0.5033], ["Si", 0.1667, 0.5, 0.464], ["Si", 0.3333, 0.8333, 0.464], ["Si", 0.1667, 1.0, 0.464], ["Si", 0.3333, 0.3333, 0.464], ["Si", 0.5, 0.6667, 0.464], ["Si", 0.5, 0.1667, 0.464], ["Si", 0.6667, 0.5, 0.464], ["Si", 0.8333, 0.8333, 0.464], ["Si", 0.6667, 1.0, 0.464], ["Si", 0.8333, 0.3333, 0.464], ["Si", 0.0, 0.6667, 0.464], ["Si", 0.0, 0.1667, 0.464], ["C", 0.1667, 0.6667, 0.4509], ["C", 0.3333, 0.0, 0.4509], ["C", 0.1667, 0.1667, 0.4509], ["C", 0.3333, 0.5, 0.4509], ["C", 0.5, 0.8333, 0.4509], ["C", 0.5, 0.3333, 0.4509], ["C", 0.6667, 0.6667, 0.4509], ["C", 0.8333, 0.0, 0.4509], ["C", 0.6667, 0.1667, 0.4509], ["C", 0.8333, 0.5, 0.4509], ["C", 0.0, 0.8333, 0.4509], ["C", 0.0, 0.3333, 0.4509], ["Si", 0.1667, 0.6667, 0.4118], ["Si", 0.3333, 0.0, 0.4118], ["Si", 0.1667, 0.1667, 0.4118], ["Si", 0.3333, 0.5, 0.4118], ["Si", 0.5, 0.8333, 0.4118], ["Si", 0.5, 0.3333, 0.4118], ["Si", 0.6667, 0.6667, 0.4118], ["Si", 0.8333, 0.0, 0.4118], ["Si", 0.6667, 0.1667, 0.4118], ["Si", 0.8333, 0.5, 0.4118], ["Si", 0.0, 0.8333, 0.4118], ["Si", 0.0, 0.3333, 0.4118], ["C", 1.0, 0.5, 0.3988], ["C", 0.1667, 0.8333, 0.3988], ["C", 0.0, 0.0, 0.3988], ["C", 0.1667, 0.3333, 0.3988], ["C", 0.3333, 0.6667, 0.3988], ["C", 0.3333, 0.1667, 0.3988], ["C", 0.5, 0.5, 0.3988], ["C", 0.6667, 0.8333, 0.3988], ["C", 0.5, 1.0, 0.3988], ["C", 0.6667, 0.3333, 0.3988], ["C", 0.8333, 0.6667, 0.3988], ["C", 0.8333, 0.1667, 0.3988], ["Si", 1.0, 0.5, 0.3596], ["Si", 0.1667, 0.8333, 0.3596], ["Si", 0.0, 0.0, 0.3596], ["Si", 0.1667, 0.3333, 0.3596], ["Si", 0.3333, 0.6667, 0.3596], ["Si", 0.3333, 0.1667, 0.3596], ["Si", 0.5, 0.5, 0.3596], ["Si", 0.6667, 0.8333, 0.3596], ["Si", 0.5, 1.0, 0.3596], ["Si", 0.6667, 0.3333, 0.3596], ["Si", 0.8333, 0.6667, 0.3596], ["Si", 0.8333, 0.1667, 0.3596], ["C", 0.1667, 0.6667, 0.3465], ["C", 0.3333, 0.0, 0.3465], ["C", 0.1667, 0.1667, 0.3465], ["C", 0.3333, 0.5, 0.3465], ["C", 0.5, 0.8333, 0.3465], ["C", 0.5, 0.3333, 0.3465], ["C", 0.6667, 0.6667, 0.3465], ["C", 0.8333, 0.0, 0.3465], ["C", 0.6667, 0.1667, 0.3465], ["C", 0.8333, 0.5, 0.3465], ["C", 0.0, 0.8333, 0.3465], ["C", 0.0, 0.3333, 0.3465], ["H", 0.1667, 0.6667, 0.3243], ["H", 0.3333, 0.0, 0.3243], ["H", 0.1667, 0.1667, 0.3243], ["H", 0.3333, 0.5, 0.3243], ["H", 0.5, 0.8333, 0.3243], ["H", 0.5, 0.3333, 0.3243], ["H", 0.6667, 0.6667, 0.3243], ["H", 0.8333, 0.0, 0.3243], ["H", 0.6667, 0.1667, 0.3243], ["H", 0.8333, 0.5, 0.3243], ["H", 0.0, 0.8333, 0.3243], ["H", 0.0, 0.3333, 0.3243], ["Si", 0.0041, 0.5065, 0.9986], ["Si", 0.172, 0.8416, 0.9984], ["Si", 0.0001, 0.9992, 0.0071], ["Si", 0.1676, 0.3403, 0.9993], ["Si", 0.3353, 0.6755, 0.9996], ["Si", 0.3309, 0.168, 0.9974], ["Si", 0.4995, 0.5011, 0.9995], ["Si", 0.6692, 0.8294, 0.9998], ["Si", 0.5049, 0.0039, 0.9983], ["Si", 0.6706, 0.3357, 0.9988], ["Si", 0.8353, 0.6667, 0.9997], ["Si", 0.8357, 0.1668, 0.999], ["C", 0.1681, 0.6722, 0.0128], ["C", 0.338, 0.0055, 0.0121], ["C", 0.1667, 0.1705, 0.0127], ["C", 0.334, 0.5041, 0.0127], ["C", 0.5053, 0.8373, 0.0126], ["C", 0.4999, 0.3336, 0.0118], ["C", 0.6678, 0.6648, 0.0133], ["C", 0.8328, 0.0, 0.0135], ["C", 0.6708, 0.1688, 0.0125], ["C", 0.8359, 0.5019, 0.0129], ["C", 0.0014, 0.8334, 0.0137], ["C", 0.0002, 0.3359, 0.0123], ["Si", 0.167, 0.6678, 0.0517], ["Si", 0.3349, 0.0012, 0.0513], ["Si", 0.1676, 0.168, 0.0526], ["Si", 0.3333, 0.501, 0.0518], ["Si", 0.5006, 0.834, 0.0517], ["Si", 0.5001, 0.333, 0.0513], ["Si", 0.6663, 0.6656, 0.0521], ["Si", 0.8323, 0.0, 0.053], ["Si", 0.6673, 0.1672, 0.0516], ["Si", 0.8336, 0.4999, 0.0518], ["Si", 0.0003, 0.8324, 0.0529], ["Si", 0.9998, 0.3343, 0.0517], ["C", 0.1667, 0.5, 0.0652], ["C", 0.3333, 0.8333, 0.0652], ["C", 0.1667, 1.0, 0.0652], ["C", 0.3333, 0.3333, 0.0652], ["C", 0.5, 0.6667, 0.0652], ["C", 0.5, 0.1667, 0.0652], ["C", 0.6667, 0.5, 0.0652], ["C", 0.8333, 0.8333, 0.0652], ["C", 0.6667, 1.0, 0.0652], ["C", 0.8333, 0.3333, 0.0652], ["C", 0.0, 0.6667, 0.0652], ["C", 0.0, 0.1667, 0.0652], ["Si", 0.1667, 0.5, 0.1045], ["Si", 0.3333, 0.8333, 0.1045], ["Si", 0.1667, 1.0, 0.1045], ["Si", 0.3333, 0.3333, 0.1045], ["Si", 0.5, 0.6667, 0.1045], ["Si", 0.5, 0.1667, 0.1045], ["Si", 0.6667, 0.5, 0.1045], ["Si", 0.8333, 0.8333, 0.1045], ["Si", 0.6667, 1.0, 0.1045], ["Si", 0.8333, 0.3333, 0.1045], ["Si", 0.0, 0.6667, 0.1045], ["Si", 0.0, 0.1667, 0.1045], ["C", 0.1667, 0.6667, 0.1175], ["C", 0.3333, 0.0, 0.1175], ["C", 0.1667, 0.1667, 0.1175], ["C", 0.3333, 0.5, 0.1175], ["C", 0.5, 0.8333, 0.1175], ["C", 0.5, 0.3333, 0.1175], ["C", 0.6667, 0.6667, 0.1175], ["C", 0.8333, 0.0, 0.1175], ["C", 0.6667, 0.1667, 0.1175], ["C", 0.8333, 0.5, 0.1175], ["C", 0.0, 0.8333, 0.1175], ["C", 0.0, 0.3333, 0.1175], ["Si", 0.1667, 0.6667, 0.1567], ["Si", 0.3333, 0.0, 0.1567], ["Si", 0.1667, 0.1667, 0.1567], ["Si", 0.3333, 0.5, 0.1567], ["Si", 0.5, 0.8333, 0.1567], ["Si", 0.5, 0.3333, 0.1567], ["Si", 0.6667, 0.6667, 0.1567], ["Si", 0.8333, 0.0, 0.1567], ["Si", 0.6667, 0.1667, 0.1567], ["Si", 0.8333, 0.5, 0.1567], ["Si", 0.0, 0.8333, 0.1567], ["Si", 0.0, 0.3333, 0.1567], ["C", 1.0, 0.5, 0.1696], ["C", 0.1667, 0.8333, 0.1696], ["C", 0.0, 0.0, 0.1696], ["C", 0.1667, 0.3333, 0.1696], ["C", 0.3333, 0.6667, 0.1696], ["C", 0.3333, 0.1667, 0.1696], ["C", 0.5, 0.5, 0.1696], ["C", 0.6667, 0.8333, 0.1696], ["C", 0.5, 1.0, 0.1696], ["C", 0.6667, 0.3333, 0.1696], ["C", 0.8333, 0.6667, 0.1696], ["C", 0.8333, 0.1667, 0.1696], ["Si", 1.0, 0.5, 0.2089], ["Si", 0.1667, 0.8333, 0.2089], ["Si", 0.0, 0.0, 0.2089], ["Si", 0.1667, 0.3333, 0.2089], ["Si", 0.3333, 0.6667, 0.2089], ["Si", 0.3333, 0.1667, 0.2089], ["Si", 0.5, 0.5, 0.2089], ["Si", 0.6667, 0.8333, 0.2089], ["Si", 0.5, 1.0, 0.2089], ["Si", 0.6667, 0.3333, 0.2089], ["Si", 0.8333, 0.6667, 0.2089], ["Si", 0.8333, 0.1667, 0.2089], ["C", 0.1667, 0.6667, 0.222], ["C", 0.3333, 0.0, 0.222], ["C", 0.1667, 0.1667, 0.222], ["C", 0.3333, 0.5, 0.222], ["C", 0.5, 0.8333, 0.222], ["C", 0.5, 0.3333, 0.222], ["C", 0.6667, 0.6667, 0.222], ["C", 0.8333, 0.0, 0.222], ["C", 0.6667, 0.1667, 0.222], ["C", 0.8333, 0.5, 0.222], ["C", 0.0, 0.8333, 0.222], ["C", 0.0, 0.3333, 0.222], ["H", 0.1667, 0.6667, 0.2442], ["H", 0.3333, 0.0, 0.2442], ["H", 0.1667, 0.1667, 0.2442], ["H", 0.3333, 0.5, 0.2442], ["H", 0.5, 0.8333, 0.2442], ["H", 0.5, 0.3333, 0.2442], ["H", 0.6667, 0.6667, 0.2442], ["H", 0.8333, 0.0, 0.2442], ["H", 0.6667, 0.1667, 0.2442], ["H", 0.8333, 0.5, 0.2442], ["H", 0.0, 0.8333, 0.2442], ["H", 0.0, 0.3333, 0.2442], ["O", 0.4651, 0.6408, 0.8178], ["O", 0.3282, 0.411, 0.776], ["Y", 0.1783, 0.3937, 0.8087], ["O", 0.5052, 0.9943, 0.6039], ["Ca", 0.492, 0.1895, 0.9382], ["O", 0.5527, 0.7271, 0.9143], ["Ca", 0.1795, 0.6378, 0.6291], ["Y", 0.6254, 0.9787, 0.7539], ["Y", 0.1437, 0.5675, 0.8782], ["O", 0.011, 0.0255, 0.6031], ["Y", 0.8056, 0.3148, 0.7591], ["Ca", 0.2024, 0.2197, 0.6286], ["O", 0.8771, 0.04, 0.9108], ["O", 0.6917, 0.847, 0.6016], ["O", 0.2341, 0.4486, 0.9004], ["Y", 0.9438, 0.6256, 0.689], ["Ca", 0.9331, 0.5552, 0.8064], ["O", 0.5989, 0.0864, 0.9058], ["O", 0.3695, 0.9755, 0.8343], ["Y", 0.1035, 0.2482, 0.7474], ["O", 0.7199, 0.8448, 0.7728], ["Ca", 0.3604, 0.3458, 0.8833], ["O", 0.0254, 0.4322, 0.7778], ["O", 0.3921, 0.792, 0.7719], ["O", 0.6652, 0.3397, 0.604], ["O", 0.5847, 0.1711, 0.7383], ["Ca", 0.0309, 0.6986, 0.9365], ["O", 0.1498, 0.0096, 0.6552], ["O", 0.2008, 0.4567, 0.7227], ["O", 0.1774, 0.7875, 0.7146], ["Ca", 0.9894, 0.9164, 0.8827], ["Y", 0.7381, 0.4807, 0.8815], ["O", 0.7052, 0.4505, 0.7821], ["O", 0.3365, 0.6882, 0.9663], ["Y", 0.3437, 0.765, 0.8202], ["O", 0.0215, 0.514, 0.664], ["O", 0.7081, 0.9704, 0.8471], ["O", 0.5542, 0.4571, 0.7242], ["O", 0.1714, 0.3598, 0.6022], ["Ca", 0.3477, 0.0127, 0.6329], ["O", 0.991, 0.5003, 0.6026], ["O", 0.6779, 0.3342, 0.9653], ["O", 0.8454, 0.6935, 0.9034], ["O", 0.2422, 0.0902, 0.8775], ["O", 0.9004, 0.7971, 0.7158], ["Ca", 0.3566, 0.9428, 0.8824], ["Ca", 0.1648, 0.6218, 0.7491], ["O", 0.9031, 0.4084, 0.8931], ["Ca", 0.448, 0.2798, 0.7601], ["O", 0.1329, 0.5693, 0.8306], ["Ca", 0.6045, 0.4769, 0.629], ["Y", 0.0929, 0.89, 0.7415], ["Y", 0.8206, 0.9499, 0.6981], ["O", 0.1507, 0.7521, 0.8961], ["O", 0.1625, 0.8294, 0.6055], ["Y", 0.6793, 0.6358, 0.9358], ["Y", 0.8424, 0.988, 0.8093], ["O", 0.356, 0.8191, 0.6577], ["Ca", 0.4105, 0.5203, 0.7001], ["Ca", 0.9827, 0.3256, 0.6944], ["O", 0.2949, 0.3263, 0.838], ["Y", 0.6177, 0.3193, 0.7003], ["O", 0.1646, 0.8574, 0.9659], ["Ca", 0.8525, 0.334, 0.9393], ["Ca", 0.8022, 0.1524, 0.8804], ["O", 0.7001, 0.3731, 0.8401], ["Ca", 0.8424, 0.0413, 0.6297], ["Y", 0.4025, 0.908, 0.6971], ["O", 0.7836, 0.8548, 0.6589], ["O", 0.7119, 0.1241, 0.7913], ["Y", 0.8367, 0.3507, 0.6336], ["O", 0.9865, 0.9408, 0.836], ["O", 0.5673, 0.4044, 0.912], ["O", 0.4371, 0.1163, 0.6834], ["O", 0.0411, 0.1455, 0.7011], ["O", 0.8348, 0.194, 0.6017], ["O", 0.3095, 0.1699, 0.9643], ["Ca", 0.7705, 0.621, 0.7496], ["O", 0.8431, 0.1498, 0.965], ["O", 0.6887, 0.827, 0.9664], ["Y", 0.2243, 0.0911, 0.8319], ["O", 0.8581, 0.161, 0.7379], ["O", 0.0478, 0.1697, 0.7939], ["O", 0.5849, 0.5465, 0.861], ["O", 0.3747, 0.7471, 0.865], ["Y", 0.5827, 0.1607, 0.8211], ["Y", 0.2428, 0.1503, 0.6892], ["O", 0.0139, 0.7184, 0.7706], ["O", 0.1673, 0.3423, 0.9653], ["O", 0.3522, 0.1876, 0.6034], ["O", 0.8437, 0.6726, 0.9663], ["O", 0.738, 0.4651, 0.6644], ["O", 0.0068, 0.5108, 0.9649], ["O", 0.3599, 0.6681, 0.6023], ["O", 0.8034, 0.6465, 0.6037], ["O", 0.4319, 0.2198, 0.8054], ["O", 0.8179, 0.181, 0.6633], ["Ca", 0.5265, 0.828, 0.6297], ["O", 0.5784, 0.8662, 0.7126], ["Y", 0.3326, 0.5318, 0.9403], ["Y", 0.6465, 0.9521, 0.9355], ["Ca", 0.488, 0.6495, 0.7718], ["O", 0.5195, 0.0114, 0.9647], ["O", 0.2294, 0.1278, 0.7385], ["Y", 0.5703, 0.7442, 0.8665], ["Y", 0.524, 0.4487, 0.8205], ["Ca", 0.9646, 0.8367, 0.629], ["Ca", 0.0405, 0.1225, 0.9463], ["O", 0.4964, 0.5096, 0.9655], ["O", 0.3663, 0.358, 0.6669], ["O", 0.8535, 0.4622, 0.7204]]}, "structure_after_r2scan": {"lattice_angstrom": [[9.228, 5.328, 0.0], [-9.228, 5.328, 0.0], [0.0, 0.0, 48.205]], "sites_fractional": [["Si", 0.9982, 0.4998, 0.5686], ["Si", 0.1651, 0.8312, 0.5711], ["Si", 0.0003, 0.0054, 0.5695], ["Si", 0.1648, 0.3377, 0.5694], ["Si", 0.3404, 0.6695, 0.5686], ["Si", 0.3345, 0.1683, 0.5699], ["Si", 0.4986, 0.5015, 0.5599], ["Si", 0.6714, 0.8396, 0.5685], ["Si", 0.5015, 0.9993, 0.5705], ["Si", 0.6681, 0.3332, 0.5693], ["Si", 0.8263, 0.6596, 0.57], ["Si", 0.8341, 0.1718, 0.5686], ["C", 0.169, 0.6675, 0.5566], ["C", 0.3327, 0.9998, 0.5572], ["C", 0.1688, 0.1701, 0.5564], ["C", 0.3319, 0.5005, 0.5545], ["C", 0.5032, 0.8359, 0.5554], ["C", 0.5011, 0.3341, 0.5557], ["C", 0.6668, 0.6689, 0.5552], ["C", 0.836, 0.0051, 0.5553], ["C", 0.6648, 0.1669, 0.5559], ["C", 0.8318, 0.4995, 0.5554], ["C", 0.9967, 0.8322, 0.5578], ["C", 0.0002, 0.3357, 0.555], ["Si", 0.1673, 0.6674, 0.5171], ["Si", 0.3325, 0.9992, 0.5174], ["Si", 0.1663, 0.1666, 0.517], ["Si", 0.332, 0.4999, 0.5152], ["Si", 0.5006, 0.8347, 0.5166], ["Si", 0.5002, 0.3325, 0.5156], ["Si", 0.6674, 0.6678, 0.5155], ["Si", 0.8339, 0.0016, 0.5165], ["Si", 0.6665, 0.1665, 0.5168], ["Si", 0.8335, 0.4997, 0.5166], ["Si", 0.9996, 0.8328, 0.5175], ["Si", 0.9997, 0.3332, 0.5164], ["C", 0.1667, 0.5, 0.5033], ["C", 0.3333, 0.8333, 0.5033], ["C", 0.1667, 1.0, 0.5033], ["C", 0.3333, 0.3333, 0.5033], ["C", 0.5, 0.6667, 0.5033], ["C", 0.5, 0.1667, 0.5033], ["C", 0.6667, 0.5, 0.5033], ["C", 0.8333, 0.8333, 0.5033], ["C", 0.6667, 1.0, 0.5033], ["C", 0.8333, 0.3333, 0.5033], ["C", 0.0, 0.6667, 0.5033], ["C", 0.0, 0.1667, 0.5033], ["Si", 0.1667, 0.5, 0.464], ["Si", 0.3333, 0.8333, 0.464], ["Si", 0.1667, 1.0, 0.464], ["Si", 0.3333, 0.3333, 0.464], ["Si", 0.5, 0.6667, 0.464], ["Si", 0.5, 0.1667, 0.464], ["Si", 0.6667, 0.5, 0.464], ["Si", 0.8333, 0.8333, 0.464], ["Si", 0.6667, 1.0, 0.464], ["Si", 0.8333, 0.3333, 0.464], ["Si", 0.0, 0.6667, 0.464], ["Si", 0.0, 0.1667, 0.464], ["C", 0.1667, 0.6667, 0.4509], ["C", 0.3333, 0.0, 0.4509], ["C", 0.1667, 0.1667, 0.4509], ["C", 0.3333, 0.5, 0.4509], ["C", 0.5, 0.8333, 0.4509], ["C", 0.5, 0.3333, 0.4509], ["C", 0.6667, 0.6667, 0.4509], ["C", 0.8333, 0.0, 0.4509], ["C", 0.6667, 0.1667, 0.4509], ["C", 0.8333, 0.5, 0.4509], ["C", 0.0, 0.8333, 0.4509], ["C", 0.0, 0.3333, 0.4509], ["Si", 0.1667, 0.6667, 0.4118], ["Si", 0.3333, 0.0, 0.4118], ["Si", 0.1667, 0.1667, 0.4118], ["Si", 0.3333, 0.5, 0.4118], ["Si", 0.5, 0.8333, 0.4118], ["Si", 0.5, 0.3333, 0.4118], ["Si", 0.6667, 0.6667, 0.4118], ["Si", 0.8333, 0.0, 0.4118], ["Si", 0.6667, 0.1667, 0.4118], ["Si", 0.8333, 0.5, 0.4118], ["Si", 0.0, 0.8333, 0.4118], ["Si", 0.0, 0.3333, 0.4118], ["C", 1.0, 0.5, 0.3988], ["C", 0.1667, 0.8333, 0.3988], ["C", 0.0, 0.0, 0.3988], ["C", 0.1667, 0.3333, 0.3988], ["C", 0.3333, 0.6667, 0.3988], ["C", 0.3333, 0.1667, 0.3988], ["C", 0.5, 0.5, 0.3988], ["C", 0.6667, 0.8333, 0.3988], ["C", 0.5, 1.0, 0.3988], ["C", 0.6667, 0.3333, 0.3988], ["C", 0.8333, 0.6667, 0.3988], ["C", 0.8333, 0.1667, 0.3988], ["Si", 1.0, 0.5, 0.3596], ["Si", 0.1667, 0.8333, 0.3596], ["Si", 0.0, 0.0, 0.3596], ["Si", 0.1667, 0.3333, 0.3596], ["Si", 0.3333, 0.6667, 0.3596], ["Si", 0.3333, 0.1667, 0.3596], ["Si", 0.5, 0.5, 0.3596], ["Si", 0.6667, 0.8333, 0.3596], ["Si", 0.5, 1.0, 0.3596], ["Si", 0.6667, 0.3333, 0.3596], ["Si", 0.8333, 0.6667, 0.3596], ["Si", 0.8333, 0.1667, 0.3596], ["C", 0.1667, 0.6667, 0.3465], ["C", 0.3333, 0.0, 0.3465], ["C", 0.1667, 0.1667, 0.3465], ["C", 0.3333, 0.5, 0.3465], ["C", 0.5, 0.8333, 0.3465], ["C", 0.5, 0.3333, 0.3465], ["C", 0.6667, 0.6667, 0.3465], ["C", 0.8333, 0.0, 0.3465], ["C", 0.6667, 0.1667, 0.3465], ["C", 0.8333, 0.5, 0.3465], ["C", 0.0, 0.8333, 0.3465], ["C", 0.0, 0.3333, 0.3465], ["H", 0.1667, 0.6667, 0.3243], ["H", 0.3333, 0.0, 0.3243], ["H", 0.1667, 0.1667, 0.3243], ["H", 0.3333, 0.5, 0.3243], ["H", 0.5, 0.8333, 0.3243], ["H", 0.5, 0.3333, 0.3243], ["H", 0.6667, 0.6667, 0.3243], ["H", 0.8333, 0.0, 0.3243], ["H", 0.6667, 0.1667, 0.3243], ["H", 0.8333, 0.5, 0.3243], ["H", 0.0, 0.8333, 0.3243], ["H", 0.0, 0.3333, 0.3243], ["Si", 0.0029, 0.5026, 0.9985], ["Si", 0.1711, 0.8393, 0.9982], ["Si", 0.001, 0.9981, 0.0094], ["Si", 0.162, 0.332, 0.9995], ["Si", 0.3379, 0.6737, 0.9986], ["Si", 0.3315, 0.1657, 0.9982], ["Si", 0.496, 0.4967, 0.9996], ["Si", 0.6714, 0.8297, 0.9997], ["Si", 0.5022, 0.0017, 0.9997], ["Si", 0.6674, 0.334, 0.9986], ["Si", 0.8324, 0.664, 0.9992], ["Si", 0.8328, 0.1664, 0.9996], ["C", 0.1692, 0.6701, 0.0118], ["C", 0.3354, 0.0021, 0.0127], ["C", 0.167, 0.1678, 0.0133], ["C", 0.3306, 0.5003, 0.012], ["C", 0.5054, 0.8353, 0.0125], ["C", 0.4992, 0.3323, 0.0122], ["C", 0.6658, 0.6628, 0.0128], ["C", 0.8337, 0.9998, 0.0135], ["C", 0.6682, 0.168, 0.0127], ["C", 0.835, 0.5001, 0.0123], ["C", 0.9998, 0.8306, 0.0132], ["C", 0.9986, 0.3336, 0.0126], ["Si", 0.1676, 0.6674, 0.0513], ["Si", 0.3344, 0.0004, 0.0516], ["Si", 0.1677, 0.1678, 0.0531], ["Si", 0.3324, 0.5005, 0.0516], ["Si", 0.5004, 0.8331, 0.0518], ["Si", 0.5003, 0.3328, 0.0515], ["Si", 0.6657, 0.6649, 0.0519], ["Si", 0.8324, 0.0001, 0.0532], ["Si", 0.667, 0.1676, 0.0518], ["Si", 0.8331, 0.4994, 0.0515], ["Si", 0.9999, 0.8316, 0.053], ["Si", 0.9996, 0.3343, 0.0518], ["C", 0.1667, 0.5, 0.0652], ["C", 0.3333, 0.8333, 0.0652], ["C", 0.1667, 1.0, 0.0652], ["C", 0.3333, 0.3333, 0.0652], ["C", 0.5, 0.6667, 0.0652], ["C", 0.5, 0.1667, 0.0652], ["C", 0.6667, 0.5, 0.0652], ["C", 0.8333, 0.8333, 0.0652], ["C", 0.6667, 1.0, 0.0652], ["C", 0.8333, 0.3333, 0.0652], ["C", 0.0, 0.6667, 0.0652], ["C", 0.0, 0.1667, 0.0652], ["Si", 0.1667, 0.5, 0.1045], ["Si", 0.3333, 0.8333, 0.1045], ["Si", 0.1667, 1.0, 0.1045], ["Si", 0.3333, 0.3333, 0.1045], ["Si", 0.5, 0.6667, 0.1045], ["Si", 0.5, 0.1667, 0.1045], ["Si", 0.6667, 0.5, 0.1045], ["Si", 0.8333, 0.8333, 0.1045], ["Si", 0.6667, 1.0, 0.1045], ["Si", 0.8333, 0.3333, 0.1045], ["Si", 0.0, 0.6667, 0.1045], ["Si", 0.0, 0.1667, 0.1045], ["C", 0.1667, 0.6667, 0.1175], ["C", 0.3333, 0.0, 0.1175], ["C", 0.1667, 0.1667, 0.1175], ["C", 0.3333, 0.5, 0.1175], ["C", 0.5, 0.8333, 0.1175], ["C", 0.5, 0.3333, 0.1175], ["C", 0.6667, 0.6667, 0.1175], ["C", 0.8333, 0.0, 0.1175], ["C", 0.6667, 0.1667, 0.1175], ["C", 0.8333, 0.5, 0.1175], ["C", 0.0, 0.8333, 0.1175], ["C", 0.0, 0.3333, 0.1175], ["Si", 0.1667, 0.6667, 0.1567], ["Si", 0.3333, 0.0, 0.1567], ["Si", 0.1667, 0.1667, 0.1567], ["Si", 0.3333, 0.5, 0.1567], ["Si", 0.5, 0.8333, 0.1567], ["Si", 0.5, 0.3333, 0.1567], ["Si", 0.6667, 0.6667, 0.1567], ["Si", 0.8333, 0.0, 0.1567], ["Si", 0.6667, 0.1667, 0.1567], ["Si", 0.8333, 0.5, 0.1567], ["Si", 0.0, 0.8333, 0.1567], ["Si", 0.0, 0.3333, 0.1567], ["C", 1.0, 0.5, 0.1696], ["C", 0.1667, 0.8333, 0.1696], ["C", 0.0, 0.0, 0.1696], ["C", 0.1667, 0.3333, 0.1696], ["C", 0.3333, 0.6667, 0.1696], ["C", 0.3333, 0.1667, 0.1696], ["C", 0.5, 0.5, 0.1696], ["C", 0.6667, 0.8333, 0.1696], ["C", 0.5, 1.0, 0.1696], ["C", 0.6667, 0.3333, 0.1696], ["C", 0.8333, 0.6667, 0.1696], ["C", 0.8333, 0.1667, 0.1696], ["Si", 1.0, 0.5, 0.2089], ["Si", 0.1667, 0.8333, 0.2089], ["Si", 0.0, 0.0, 0.2089], ["Si", 0.1667, 0.3333, 0.2089], ["Si", 0.3333, 0.6667, 0.2089], ["Si", 0.3333, 0.1667, 0.2089], ["Si", 0.5, 0.5, 0.2089], ["Si", 0.6667, 0.8333, 0.2089], ["Si", 0.5, 1.0, 0.2089], ["Si", 0.6667, 0.3333, 0.2089], ["Si", 0.8333, 0.6667, 0.2089], ["Si", 0.8333, 0.1667, 0.2089], ["C", 0.1667, 0.6667, 0.222], ["C", 0.3333, 0.0, 0.222], ["C", 0.1667, 0.1667, 0.222], ["C", 0.3333, 0.5, 0.222], ["C", 0.5, 0.8333, 0.222], ["C", 0.5, 0.3333, 0.222], ["C", 0.6667, 0.6667, 0.222], ["C", 0.8333, 0.0, 0.222], ["C", 0.6667, 0.1667, 0.222], ["C", 0.8333, 0.5, 0.222], ["C", 0.0, 0.8333, 0.222], ["C", 0.0, 0.3333, 0.222], ["H", 0.1667, 0.6667, 0.2442], ["H", 0.3333, 0.0, 0.2442], ["H", 0.1667, 0.1667, 0.2442], ["H", 0.3333, 0.5, 0.2442], ["H", 0.5, 0.8333, 0.2442], ["H", 0.5, 0.3333, 0.2442], ["H", 0.6667, 0.6667, 0.2442], ["H", 0.8333, 0.0, 0.2442], ["H", 0.6667, 0.1667, 0.2442], ["H", 0.8333, 0.5, 0.2442], ["H", 0.0, 0.8333, 0.2442], ["H", 0.0, 0.3333, 0.2442], ["O", 0.4044, 0.5612, 0.815], ["O", 0.3037, 0.3412, 0.7764], ["Y", 0.1496, 0.3338, 0.8082], ["O", 0.5026, 0.9888, 0.6041], ["Ca", 0.4753, 0.16, 0.939], ["O", 0.5232, 0.6727, 0.915], ["Ca", 0.176, 0.622, 0.6284], ["Y", 0.5913, 0.9042, 0.7545], ["Y", 0.111, 0.503, 0.8781], ["O", 0.0033, 0.0193, 0.6035], ["Y", 0.7783, 0.2401, 0.7565], ["Ca", 0.1958, 0.209, 0.6279], ["O", 0.8641, 0.0052, 0.9083], ["O", 0.6894, 0.8445, 0.6017], ["O", 0.2131, 0.3992, 0.9008], ["Y", 0.9307, 0.5869, 0.6891], ["Ca", 0.8969, 0.4815, 0.8046], ["O", 0.5464, 0.0117, 0.9045], ["O", 0.3377, 0.918, 0.8324], ["Y", 0.0818, 0.196, 0.7475], ["O", 0.6784, 0.7641, 0.7739], ["Ca", 0.325, 0.2828, 0.8837], ["O", 0.0026, 0.3601, 0.7747], ["O", 0.3545, 0.7299, 0.7711], ["O", 0.6617, 0.3341, 0.6033], ["O", 0.5609, 0.0947, 0.7342], ["Ca", 0.0256, 0.6868, 0.9375], ["O", 0.141, 0.9969, 0.6542], ["O", 0.1958, 0.411, 0.7238], ["O", 0.1584, 0.7427, 0.7146], ["Ca", 0.9428, 0.877, 0.8807], ["Y", 0.7102, 0.4354, 0.8791], ["O", 0.684, 0.3663, 0.7779], ["O", 0.3553, 0.6884, 0.9645], ["Y", 0.3029, 0.7005, 0.8188], ["O", 0.0181, 0.4905, 0.6629], ["O", 0.691, 0.8991, 0.8488], ["O", 0.5402, 0.3946, 0.7218], ["O", 0.1722, 0.3586, 0.6024], ["Ca", 0.3411, 0.9996, 0.6328], ["O", 0.9862, 0.4967, 0.6021], ["O", 0.6687, 0.332, 0.9646], ["O", 0.8224, 0.6484, 0.9011], ["O", 0.2018, 0.0249, 0.8757], ["O", 0.88, 0.7459, 0.7168], ["Ca", 0.3192, 0.8823, 0.8812], ["Ca", 0.1319, 0.5619, 0.7472], ["O", 0.8663, 0.3505, 0.891], ["Ca", 0.4269, 0.218, 0.757], ["O", 0.0927, 0.5013, 0.8295], ["Ca", 0.5998, 0.4664, 0.6282], ["Y", 0.0715, 0.8361, 0.7426], ["Y", 0.8044, 0.9044, 0.7009], ["O", 0.1396, 0.6829, 0.8999], ["O", 0.1589, 0.822, 0.6053], ["Y", 0.6621, 0.5897, 0.9352], ["Y", 0.8114, 0.9198, 0.8089], ["O", 0.3468, 0.8006, 0.6576], ["Ca", 0.4112, 0.494, 0.7], ["Ca", 0.9826, 0.3, 0.6914], ["O", 0.2588, 0.2611, 0.8383], ["Y", 0.6184, 0.2669, 0.696], ["O", 0.1636, 0.8522, 0.9654], ["Ca", 0.8416, 0.3233, 0.9397], ["Ca", 0.7574, 0.0901, 0.8816], ["O", 0.6597, 0.3188, 0.838], ["Ca", 0.8326, 0.0305, 0.6313], ["Y", 0.3886, 0.8749, 0.6979], ["O", 0.77, 0.8397, 0.6595], ["O", 0.6772, 0.0559, 0.791], ["Y", 0.8293, 0.3415, 0.6319], ["O", 0.9549, 0.8695, 0.8333], ["O", 0.5481, 0.3611, 0.9106], ["O", 0.4185, 0.0828, 0.6821], ["O", 0.0196, 0.109, 0.7], ["O", 0.8348, 0.1849, 0.6022], ["O", 0.3139, 0.1661, 0.9653], ["Ca", 0.7449, 0.5559, 0.7492], ["O", 0.8346, 0.1506, 0.9658], ["O", 0.6982, 0.8351, 0.9662], ["Y", 0.1879, 0.0268, 0.83], ["O", 0.8275, 0.0744, 0.7394], ["O", 0.0212, 0.1045, 0.7947], ["O", 0.5466, 0.49, 0.8595], ["O", 0.3393, 0.6869, 0.8628], ["Y", 0.5478, 0.1082, 0.8182], ["Y", 0.231, 0.1267, 0.6891], ["O", 0.9832, 0.6519, 0.7699], ["O", 0.1511, 0.3178, 0.9656], ["O", 0.3519, 0.1836, 0.6036], ["O", 0.8368, 0.6659, 0.9654], ["O", 0.7286, 0.4444, 0.6638], ["O", 0.0055, 0.5014, 0.9645], ["O", 0.3588, 0.6628, 0.6018], ["O", 0.7955, 0.6389, 0.6034], ["O", 0.3943, 0.1585, 0.8026], ["O", 0.7848, 0.1755, 0.6646], ["Ca", 0.5208, 0.8186, 0.6295], ["O", 0.5451, 0.7945, 0.713], ["Y", 0.3097, 0.4991, 0.9405], ["Y", 0.5708, 0.8831, 0.9382], ["Ca", 0.4401, 0.5784, 0.7691], ["O", 0.5089, 0.0037, 0.9659], ["O", 0.2021, 0.0723, 0.7376], ["Y", 0.5336, 0.6846, 0.8679], ["Y", 0.4747, 0.3851, 0.8194], ["Ca", 0.9603, 0.8271, 0.628], ["Ca", 0.987, 0.0862, 0.9468], ["O", 0.4854, 0.4967, 0.9656], ["O", 0.3413, 0.3344, 0.6665], ["O", 0.8511, 0.4061, 0.7186]]}, "definitions": "The barrier for holes is the channel's valence edge less the insulator's, and that for electrons is the insulator's conduction edge less the channel's. By our own rule, the glass's valence edge passes over one filled level for every 20 anions, which in oxides usually puts it 0.2 to 0.7 eV under the highest, and with nitrogen can put it further. Its conduction edge passes over up to as many empty levels that are spread over fewer than ten atoms.", "run_times": ["r²SCAN and HSE06 on the channel's crystal (8 atoms): 8 s on 16 vCPUs (Intel Xeon).", "melt, quench and vibrations of the glass with PET-MAD, 6 runs (108 atoms): 1,524 to 2,472 s each on 4 vCPUs (AMD EPYC).", "r²SCAN relaxation of the glass in the DFT code, 6 runs (108 atoms): 68 to 1,044 s each on 16 vCPUs (AMD EPYC, Intel Xeon).", "levels of the glass in the DFT code, once with HSE06 and twice with dielectric-dependent PBE0, 6 runs (108 atoms): 237 to 652 s each on 16 vCPUs (AMD EPYC, Intel Xeon).", "melt and quench of the insulator on the channel with PET-MAD, 10 runs (279 atoms): 643 to 1,444 s each on 16 vCPUs (AMD EPYC, Intel Xeon).", "r²SCAN relaxation of the stack in the DFT code, 10 runs (375 atoms): 232 to 498 s each on 16 vCPUs (AMD EPYC, Intel Xeon)."]}